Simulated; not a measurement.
{"formula": "Cr2SiO6", "space_group": "Pnnm", "property": "relaxed structure and formation energy", "method": {"name": "r²SCAN+U (U = 1 eV on Cr)", "program": "dft", "known_error": "On oxides and halides with a U in our tests, it missed measured formation enthalpies by 0.03 eV per atom and volumes by 1% on average. Its competing phases and elements may have used any of our builds. Put on one zero, their energies agreed within 0.13 meV per atom in nine of ten, but about one magnetic run in fifty ended in another state."}, "notes": ["A learned potential took the relaxation's first steps, and DFT finished it. No distortion of lower symmetry was looked for, except any that an order of spins or orbitals brings, so the crystal may be unstable against one.", "The hull is built from a list of measured and predicted phases of these elements, in the same method. Most of those were relaxed by a learned potential and then loosely by DFT, which in a few left the potential's cell as it was.", "The energies of the metals with a U, and of O₂, F₂ and Cl₂, each have a shift that is fitted to measured formation enthalpies.", "A label such as O1 counts that element's sites, in the structure's order.", "The formation energy is relative to Cr's fitted energy, diamond Si and O₂'s fitted energy.", "Our list of phases has no other structure of this formula, so none was compared.", "r²SCAN+U can choose the wrong magnetic order, or give one to a crystal that really has none."], "caution": "Some of these results are doubtful; see the notes after them.", "values": {"formation_energy_eV_per_atom": -2.33, "energy_above_hull_meV_per_atom": 95, "band_gap_eV": 0.0, "states_at_fermi_level_per_eV_per_atom": 0.07, "unenhanced_sommerfeld_coefficient_mJ_per_K2_per_mol_of_atoms": 0.16, "density_g_per_cm3": 4.44, "volume_Å3_per_atom": 9.48, "magnetic_order": "ferromagnetic", "kind_of_order_is_decided_in_this_method": true, "net_moment_μB_per_formula_unit": 4.0, "dimensions_of_bonding": 3, "is_polar": false, "nearest_neighbours_Å": {"Si–O": 1.73, "Cr–O": 1.87}, "neighbours": {"Cr": "6 O (2 at 1.87 and 4 at 1.94 Å) [CrO₆ octahedron, angles 76 to 102°]", "Si": "6 O (2 at 1.73 and 4 at 1.79 Å) [SiO₆ octahedron, angles 85 to 95°]", "O1": "1 Si at 1.73 Å and 2 Cr at 1.94 Å", "O2": "1 Si at 1.79 Å and 2 Cr at 1.87 and 1.94 Å"}, "shortest_distances_of_other_pairs_Å": {"Cr–Si": 2.82, "Cr–Cr": 2.98}, "lowest_mixture_of_other_formulas": [{"formula": "CrO2", "space_group": "P4_2/mnm", "share_of_atoms": 0.667, "formation_energy_eV_per_atom": -2.077, "structure_is_from": "the Materials Project"}, {"formula": "SiO2", "space_group": "P3_221", "share_of_atoms": 0.333, "formation_energy_eV_per_atom": -3.12, "structure_is_from": "the Materials Project"}], "energy_above_that_mixture_meV_per_atom": 95}, "structure": {"cell": {"a": 4.515, "b": 4.783, "c": 7.898}, "sites": [["Cr", "4e", 0, 0, 0.1885], ["Si", "2c", 0, 0.5, 0], ["O", "4g", 0.1906, 0.1857, 0], ["O", "8h", 0.2216, 0.6539, 0.163]], "relaxed_in": "r²SCAN+U (U = 1 eV on Cr)", "before_relaxation": {"source": "a calculated one from the Open Quantum Materials Database", "space_group": "Pnnm", "cell": {"a": 4.58, "b": 4.815, "c": 7.857}, "sites": [["Cr", "4e", 0, 0, 0.1893], ["Si", "2c", 0, 0.5, 0], ["O", "4g", 0.1944, 0.1864, 0], ["O", "8h", 0.2197, 0.654, 0.162]]}}, "notes_on_the_results": {"notes": ["The states at the Fermi level are averaged over about 0.1 eV. Its bands overlap so little that this average may be what gives it most of them, so they and the Sommerfeld coefficient are only rough.", "Through its 6 O, Cr shares edges with 1 Cr and 2 Si, and corners with 4 Cr (Cr–O–Cr 128°) and 2 Si. Through its 6 O, Si shares edges with 4 Cr, and corners with 4 Cr.", "Occupations of the d shells' natural orbitals, out of 1 for each spin, with U = 1 eV on Cr: Cr, majority 0.96, 0.90, 0.62, 0.39, 0.38 and minority 0.30, 0.29, 0.15, 0.11, 0.10.", "The electrons with a U may settle in several states, and this is the lowest that a search found in this cell.", "It has no gap, as the valence and conduction bands overlap, by at least 0.16 eV.", "The crystal comes out as a metal with its U, which suits insulators: a U favours moments, and an order of charges or orbitals that would open a gap can be missed."]}, "run_times": {"relaxation_and_ground_state": ["The learned potential PET-OMat, first guess at the structure, which DFT may not use (18 atoms): 14 s on 4 vCPUs (AMD EPYC).", "r²SCAN+U single point, 17 runs (18 atoms): from 9 s (36 k-points, spin-polarised, light settings) to 71 s (150 k-points, spin-polarised, light settings) on 4 vCPUs, summing to 7.2 min.", "r²SCAN+U single point, 28 runs (spin-polarised): from 7 s (18 atoms, 180 k-points, light settings) to 1.7 min (72 atoms, 140 k-points) on 16 vCPUs, summing to 9.9 min.", "r²SCAN+U search for the lowest filling of the orbitals, 2 runs (18 atoms, 18 k-points, spin-polarised, light settings): 13 s each on 4 vCPUs (AMD EPYC).", "r²SCAN+U relaxation, 8 runs (spin-polarised): from 19 s (18 atoms, 120 k-points, 7 steps) to 2.2 min (72 atoms, 75 k-points, 7 steps) on 16 vCPUs (AMD EPYC), summing to 5.7 min.", "r²SCAN+U single point with band energies, 6 runs (18 atoms, 576 k-points, spin-polarised): from 18 s (bands at 17 k-points) to 40 s (bands at 356 k-points) on 16 vCPUs (AMD EPYC), summing to 2.7 min.", "Together these used 5.4 vCPU-hours."]}}